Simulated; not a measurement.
{"formula": "C6H6CoNO3P", "space_group": "P-1", "property": "relaxed structure and formation energy", "method": {"name": "r²SCAN+rVV10", "program": "dft", "known_error": "On molecular and organic crystals with hydrogen in our tests, none with a Hubbard U, it put 14 formation energies 0.1 eV per atom below their measured enthalpies, and made volumes 5% too small, on average. Its competing phases and elements may have used any of our builds. Put on one zero, their energies agreed within 0.13 meV per atom in nine of ten, but about one magnetic run in fifty ended in another state."}, "notes": ["The hull is built from a list of measured and predicted phases of these elements, in the same method. Most of those were relaxed by a learned potential and then loosely by DFT, which in a few left the potential's cell as it was.", "In our tests the cohesive energies of 22 transition metals missed by 0.4 eV per atom on average, and a compound carries its elements' errors in proportion.", "The formation energy leaves out zero-point energy, which matters with so much hydrogen.", "An organic compound can lie far above the hull and still keep, since its bonds change only over high barriers.", "The groups are judged by their atoms' distances, and leave out bonds to metals.", "A label such as H1 counts that element's sites, in the structure's order.", "Our list of phases has no other structure of this formula, so none was compared.", "Without a U, the gap in r²SCAN+rVV10 of a compound with moments on an open d shell can be several times too narrow.", "r²SCAN+rVV10 can choose the wrong magnetic order, or give one to a crystal that really has none."], "values": {"formation_energy_eV_per_atom": -0.551, "energy_above_hull_meV_per_atom": 157, "cohesive_energy_eV_per_atom": 5.11, "band_gap_eV": 1.92, "gap_is_direct": false, "least_direct_gap_eV": 1.98, "density_g_per_cm3": 2.17, "volume_Å3_per_atom": 9.78, "magnetic_order": "antiferromagnetic", "kind_of_order_is_decided_in_this_method": true, "net_moment_μB_per_formula_unit": 0.0, "covalent_groups_of_non_metals_per_formula_unit": {"C6H6NO3P": 1}, "dimensions_of_bonding": 2, "is_polar": false, "nearest_neighbours_Å": {"H–C": 1.08, "N–C": 1.34, "C–C": 1.38, "P–O": 1.53, "Co–O": 1.93}, "neighbours": {"N": "2 C at 1.34 and 1.35 Å (118° apart) and 1 Co at 2.00 Å", "H1, H2, H3, H4, H5 and H6": "1 C at 1.08 to 1.09 Å", "Co": "4 O (3 at 1.93 to 1.96 and 1 at 2.72 Å) and 1 N at 2.00 Å [CoO₃N tetrahedron, angles 98 to 125°]", "C1 and C4": "1 H at 1.08 to 1.09 Å, 1 N at 1.34 to 1.35 Å and 1 C at 1.38 Å (N–C–C 122 to 123°)", "C2 and C5": "1 H at 1.08 to 1.09 Å and 2 C at 1.38 to 1.40 Å (C–C–C 119 to 120°)", "C3": "3 C (1 at 1.39, 1 at 1.40 and 1 at 1.49 Å)", "C6": "2 H at 1.09 Å (108° apart), 1 C at 1.49 Å and 1 P at 1.82 Å (C–C–P 112°)", "P": "3 O (2 at 1.53 and 1 at 1.54 Å) and 1 C at 1.82 Å", "O1 and O3": "1 P at 1.53 to 1.54 Å and 1 Co at 1.94 to 1.96 Å (P–O–Co 108 to 132°)", "O2": "1 P at 1.53 Å and 2 Co at 1.93 and 2.72 Å"}, "shortest_distances_of_other_pairs_Å": {"Co–P": 2.84, "Co–C": 2.92, "Co–Co": 3.68}, "lowest_mixture_of_other_formulas": [{"formula": "(NH4)2HPO4", "space_group": "P2_1/c", "share_of_atoms": 0.444, "formation_energy_eV_per_atom": -1.097, "structure_is_from": "the Materials Project"}, {"formula": "C", "share_of_atoms": 0.312}, {"formula": "CH4", "space_group": "I-43m", "share_of_atoms": 0.104, "formation_energy_eV_per_atom": -0.258, "structure_is_from": "the Materials Project"}, {"formula": "Co2P2O7", "space_group": "P2_1/c", "share_of_atoms": 0.087, "formation_energy_eV_per_atom": -2.029, "structure_is_from": "the Materials Project"}, {"formula": "Co2P", "space_group": "Fm-3m", "share_of_atoms": 0.036, "formation_energy_eV_per_atom": -0.465, "structure_is_by_analogy": true}, {"formula": "Co", "share_of_atoms": 0.016}], "energy_above_that_mixture_meV_per_atom": 157}, "measured": ["Measured at 180 K: a = 5.136 Å, b = 8.582 Å, c = 8.687 Å, α = 76.14°, β = 87.03° and γ = 83.21° (Yang et al., Dalton transactions, 2015; COD 7036812). The relaxed volume is 4.5% smaller. In the measured cell, the relaxed fractional coordinates put every atom but H within 0.14 Å of its measured place, and every H within 0.29 Å. A measured place of H is often rough, above all where it was found with X-rays, which hardly see H and put it too near the atom that it is bonded to.", "Measured: volume 10.25 Å³/atom (180 K, diffraction)."], "structure": {"cell": {"a": 5.015, "b": 8.492, "c": 8.586, "alpha": 75.67, "beta": 86.26, "gamma": 84.32}, "sites": [["N", "2i", 0.1079, 0.3551, 0.2767], ["H", "2i", 0.2056, 0.6949, 0.5545], ["H", "2i", 0.194, 0.0951, 0.9861], ["H", "2i", 0.2023, 0.712, 0.0118], ["H", "2i", 0.4048, 0.4255, 0.1051], ["H", "2i", 0.4315, 0.4133, 0.6301], ["H", "2i", 0.4844, 0.1605, 0.868], ["Co", "2i", 0.2848, 0.1287, 0.3442], ["C", "2i", 0.1217, 0.6006, 0.6493], ["C", "2i", 0.1074, 0.6268, 0.1105], ["C", "2i", 0.1339, 0.3269, 0.8161], ["C", "2i", 0.2197, 0.468, 0.1599], ["C", "2i", 0.2463, 0.4446, 0.692], ["C", "2i", 0.2668, 0.1584, 0.8664], ["P", "2i", 0.2188, 0.037, 0.725], ["O", "2i", 0.0823, 0.9743, 0.2799], ["O", "2i", 0.3438, 0.1283, 0.5647], ["O", "2i", 0.3759, 0.8701, 0.7839]], "relaxed_in": "r²SCAN+rVV10", "before_relaxation": {"source": "a measured one from the Crystallography Open Database", "space_group": "P-1", "cell": {"a": 5.136, "b": 8.582, "c": 8.687, "alpha": 76.14, "beta": 87.03, "gamma": 83.21}, "sites": [["N", "2i", 0.1177, 0.3607, 0.2746], ["H", "2i", 0.1812, 0.6673, 0.573], ["H", "2i", 0.1881, 0.1006, 0.9675], ["H", "2i", 0.1903, 0.7026, 0.0321], ["H", "2i", 0.3775, 0.4411, 0.1106], ["H", "2i", 0.3858, 0.4098, 0.6433], ["H", "2i", 0.4425, 0.157, 0.8735], ["Co", "2i", 0.2912, 0.1282, 0.3439], ["C", "2i", 0.1069, 0.5922, 0.6536], ["C", "2i", 0.1103, 0.6298, 0.1121], ["C", "2i", 0.1227, 0.3213, 0.8156], ["C", "2i", 0.2217, 0.4719, 0.1603], ["C", "2i", 0.2305, 0.4375, 0.6952], ["C", "2i", 0.2564, 0.1525, 0.864], ["P", "2i", 0.2112, 0.0315, 0.7247], ["O", "2i", 0.0803, 0.9833, 0.2774], ["O", "2i", 0.3212, 0.1221, 0.5667], ["O", "2i", 0.3763, 0.8689, 0.7808]]}}, "notes_on_the_results": {"notes": ["DFT reaches this structure both by itself and after a learned potential has taken the relaxation's first steps. No distortion of lower symmetry was looked for, except any that an order of spins or orbitals brings, so the crystal may be unstable against one.", "Through its 1 N and 4 O, Co shares edges with 1 Co and 1 P, and corners with 2 P. Through its 3 O, P shares an edge with 1 Co, and corners with 2 Co. That count leaves out C.", "The strongest bonds, judged by their lengths, form layers, and the shortest contact between those is H–H at 2.16 Å. Between atoms other than H it is C–C at 3.23 Å.", "The formation energy is relative to N₂ molecules, H₂ molecules, ferromagnetic fcc Co (lower in r²SCAN+rVV10 than its usual form), graphite, black P (measured enthalpies usually start from red P or else from white P, which lies higher) and O₂ molecules.", "The Co₂P in the mixture lies 40 meV per atom below a measured form, which is in space group Pnma (COD 9009202).", "The relaxed crystal is itself among the listed phases, and the Materials Project or the COD lists a sample in its space group.", "The band gap is indirect, from the zone-boundary point k = (0.5, 0, 0) to the zone-boundary point k = (0, 0.5, 0). The least direct gap lies at the zone-boundary point k = (0, 0.5, 0). Here k is in the reciprocal axes of the conventional cell."]}, "run_times": {"relaxation_and_ground_state": ["The learned potential PET-OMat, first guess at the structure, which DFT may not use (36 atoms): 19 s on 4 vCPUs (AMD EPYC).", "r²SCAN+rVV10 single point, 25 runs: from 5 s (36 atoms, 24 k-points, light settings) to 16 s (72 atoms, 12 k-points, spin-polarised, light settings) on 16 vCPUs (AMD EPYC), summing to 4.6 min.", "r²SCAN+rVV10 relaxation, 6 runs (36 atoms, spin-polarised): from 13 s (36 k-points, 2 steps) to 65 s (120 k-points, 3 steps) on 16 vCPUs (AMD EPYC), summing to 3.9 min.", "r²SCAN+rVV10 single point with band energies, 3 runs (36 atoms, 120 k-points, spin-polarised): from 54 s (bands at 15 k-points) to 81 s (bands at 113 k-points) on 16 vCPUs (AMD EPYC), summing to 3.3 min.", "Together these used 3.2 vCPU-hours."]}}